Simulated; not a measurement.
{"material": "amorphous Nb₀.₇Tm₀.₃O₂.₂ on Si", "family": "amorphous insulators on silicon, germanium and other cubic channels", "design": {"channel": "Si", "host": "Nb", "guest": "Tm", "share": 0.3, "nitrogen": 0}, "what": "one periodic stack of amorphous Nb₀.₇Tm₀.₃O₂.₂ and Si(001), with two interfaces", "formula": "Nb24Tm10O91Si88", "method": "A stack is periodic, with two abrupt interfaces on Si(001), and has no native oxide, interlayer, hydrogen or fixed charge. The insulator has just enough extra anions to take the electrons of the faces' cut bonds. The insulator was melted and quenched between the faces by the learned potential PET-MAD, with every mass set to 25 u, under restraints that keep the channel whole, its back bonds free of anions, the anions apart and the film unpolarised. Then r²SCAN relaxed it for up to about eight steps at one k-point, with the channel's inner planes held, and lined up the two sides by the potentials at their atoms. The insulator's edges are medians over 6 cells of the glass alone, which PET-MAD quenched and r²SCAN relaxed. They are from PBE0 with 1/ε∞ of exact exchange, in one snapshot of PET-MAD's zero-point and 300 K vibrations. The channel's edges are HSE06's at r²SCAN's lattice, with the valence edge raised as spin–orbit coupling raises r²SCAN's. The code is our DFT code, but for the channel's lattice and spin–orbit shift and the glass's ε∞, which are VASP's.", "check_against_measurements": {"summary": "This method failed its check, against internal photoemission from one group on 12 channels and photoemission from seven groups on silicon. Between channels, a change in the insulator's conduction edge over the channel's valence edge was 0.68 eV off (root mean square), where 0.5 was allowed and predicting no change gives 0.70. A change of insulator was 0.69 eV off for electrons, against 0.64, and 0.87 for holes, against 0.92. Without silica, both were about twice as far off as predicting no change. Against internal photoemission, the conduction edges of insulators other than silica lay 0.5 eV too low on silicon, on average, and 0.5 eV too high on germanium. Barriers for holes were 0.7 eV too high on average, and Al₂O₃'s and HfO₂'s on silicon 0.9 to 2.3 eV too high. Nine of the alloy channels weren't compared, SiGe among them. The channel's gap, which the barrier for electrons subtracts, is unchecked, as are the density, the permittivity and the bonds.", "properties": {}}, "known_limit": "Where our DFT code holds a lanthanide's 4f shell in the core, it uses pslibrary's PAW files with an added f projector. That projector was set by agreement with VASP, so a repeat in VASP isn't wholly independent.", "caveats": ["The potential feels no long-range field, and it sets where the ions near the interface end up, and so the interface's dipole. Melting eight pairs again in r²SCAN moved their mean barriers by up to 0.7 eV, and the standard errors leave that out.", "A stack has a gap if r²SCAN gives it over 0.3 eV at its one k-point. The others are averaged in, and the mean is unsound if they are the majority.", "The learned potential treated Tm as Lu. DFT has Tm with its 4f shell in the core, so the edges leave out any 4f levels.", "By our own rule, a cell is partly crystallised if its cations' strongest Bragg peak is over half a perfect crystal's. Glassy ones have 0.15 to 0.4 of it, and some lie between.", "The hybrid's gaps of these glasses can miss those of real films by about 2 eV either way. Silica's is 9.9 eV against a measured 8.9 (Afanas'ev and Stesmans, 2000)."], "this_stack": {"electron_barrier_ev": null, "hole_barrier_ev": null, "r2scan_gap_at_one_k_point_ev": 0.131}, "mean_of_all_stacks": {"electron_barrier_ev": null, "hole_barrier_ev": null, "percent_with_a_gap": 40.0}, "partly_crystallised": false, "strongest_bragg_peak_of_the_cations": 0.334, "mean_atom_of_the_channel_faces": {"bonds_to_insulator_anions": 2.0, "bonds_to_insulator_cations": 0.0, "bonds_along_the_face": 0.0, "share_with_under_four_bonds": 0.0}, "largest_force_left_ev_angstrom": 0.788, "quench_ps": 13.8, "structure_from_learned_potential": {"lattice_angstrom": [[10.88, 0.0, 0.0], [0.0, 10.88, 0.0], [0.0, 0.0, 33.946]], "sites_fractional": [["Si", 0.9784, 0.9729, 0.4046], ["Si", 0.2711, 0.2675, 0.4067], ["Si", 0.0075, 0.5261, 0.4008], ["Si", 0.2256, 0.7174, 0.4002], ["Si", 0.5287, 0.0169, 0.4019], ["Si", 0.7187, 0.237, 0.4012], ["Si", 0.4833, 0.4681, 0.3985], ["Si", 0.7776, 0.7613, 0.3979], ["Si", 0.1223, 0.3717, 0.3658], ["Si", 0.374, 0.1226, 0.3643], ["Si", 0.1236, 0.8723, 0.3627], ["Si", 0.3744, 0.6177, 0.3614], ["Si", 0.619, 0.3664, 0.3563], ["Si", 0.8741, 0.1249, 0.3655], ["Si", 0.6287, 0.8724, 0.3615], ["Si", 0.8798, 0.6266, 0.3558], ["Si", 0.9988, 0.2488, 0.3235], ["Si", 0.2498, 0.9988, 0.3227], ["Si", 0.0043, 0.7537, 0.3188], ["Si", 0.2456, 0.4948, 0.3217], ["Si", 0.4925, 0.2419, 0.3193], ["Si", 0.7521, 0.0018, 0.3217], ["Si", 0.4986, 0.7487, 0.322], ["Si", 0.7482, 0.498, 0.3198], ["Si", 0.125, 0.125, 0.2804], ["Si", 0.375, 0.375, 0.2804], ["Si", 0.125, 0.625, 0.2804], ["Si", 0.375, 0.875, 0.2804], ["Si", 0.625, 0.125, 0.2804], ["Si", 0.875, 0.375, 0.2804], ["Si", 0.625, 0.625, 0.2804], ["Si", 0.875, 0.875, 0.2804], ["Si", 0.0, 0.0, 0.2404], ["Si", 0.25, 0.25, 0.2404], ["Si", 0.0, 0.5, 0.2404], ["Si", 0.25, 0.75, 0.2404], ["Si", 0.5, 0.0, 0.2404], ["Si", 0.75, 0.25, 0.2404], ["Si", 0.5, 0.5, 0.2404], ["Si", 0.75, 0.75, 0.2404], ["Si", 0.125, 0.375, 0.2003], ["Si", 0.375, 0.125, 0.2003], ["Si", 0.125, 0.875, 0.2003], ["Si", 0.375, 0.625, 0.2003], ["Si", 0.625, 0.375, 0.2003], ["Si", 0.875, 0.125, 0.2003], ["Si", 0.625, 0.875, 0.2003], ["Si", 0.875, 0.625, 0.2003], ["Si", 0.0, 0.25, 0.1602], ["Si", 0.25, 0.0, 0.1602], ["Si", 0.0, 0.75, 0.1602], ["Si", 0.25, 0.5, 0.1602], ["Si", 0.5, 0.25, 0.1602], ["Si", 0.75, 0.0, 0.1602], ["Si", 0.5, 0.75, 0.1602], ["Si", 0.75, 0.5, 0.1602], ["Si", 0.125, 0.125, 0.1202], ["Si", 0.375, 0.375, 0.1202], ["Si", 0.125, 0.625, 0.1202], ["Si", 0.375, 0.875, 0.1202], ["Si", 0.625, 0.125, 0.1202], ["Si", 0.875, 0.375, 0.1202], ["Si", 0.625, 0.625, 0.1202], ["Si", 0.875, 0.875, 0.1202], ["Si", 0.9954, 0.0032, 0.0777], ["Si", 0.2498, 0.2514, 0.0787], ["Si", 0.0034, 0.4984, 0.0807], ["Si", 0.251, 0.7493, 0.0798], ["Si", 0.4955, 0.007, 0.0809], ["Si", 0.7501, 0.2432, 0.0774], ["Si", 0.4956, 0.5018, 0.0778], ["Si", 0.747, 0.754, 0.0793], ["Si", 0.1223, 0.3745, 0.037], ["Si", 0.3854, 0.1385, 0.04], ["Si", 0.1294, 0.8798, 0.0411], ["Si", 0.3695, 0.6259, 0.0356], ["Si", 0.6166, 0.3683, 0.0394], ["Si", 0.8709, 0.1187, 0.0315], ["Si", 0.6161, 0.8822, 0.0403], ["Si", 0.8843, 0.6314, 0.0429], ["Si", 0.9737, 0.2796, 0.9938], ["Si", 0.2655, 0.0021, 0.0026], ["Si", 0.0252, 0.7377, 0.0006], ["Si", 0.2216, 0.5218, 0.9948], ["Si", 0.5409, 0.257, 0.9819], ["Si", 0.7133, 0.0078, 0.9922], ["Si", 0.4645, 0.7895, 0.0004], ["Si", 0.772, 0.4835, 0.0093], ["O", 0.8727, 0.8679, 0.4129], ["Tm", 0.1504, 0.0875, 0.4871], ["O", 0.7644, 0.1649, 0.9007], ["O", 0.486, 0.134, 0.6689], ["O", 0.8667, 0.3855, 0.9883], ["O", 0.3837, 0.5827, 0.8459], ["Nb", 0.2092, 0.5847, 0.7709], ["O", 0.0221, 0.2644, 0.9479], ["O", 0.9609, 0.965, 0.8793], ["O", 0.204, 0.0735, 0.9663], ["Nb", 0.6002, 0.1792, 0.9083], ["Nb", 0.7435, 0.9439, 0.8135], ["O", 0.2044, 0.6326, 0.8857], ["O", 0.2945, 0.7603, 0.4415], ["O", 0.6153, 0.6467, 0.6862], ["Nb", 0.3293, 0.5083, 0.8952], ["Nb", 0.3092, 0.7434, 0.8408], ["O", 0.2895, 0.951, 0.5012], ["Nb", 0.6112, 0.5326, 0.6427], ["O", 0.1787, 0.3326, 0.5522], ["Tm", 0.1651, 0.289, 0.8298], ["O", 0.0502, 0.1333, 0.5388], ["O", 0.7774, 0.4415, 0.8928], ["O", 0.3772, 0.2401, 0.6017], ["O", 0.2552, 0.933, 0.7453], ["O", 0.2837, 0.9851, 0.6476], ["O", 0.9159, 0.5009, 0.438], ["O", 0.4468, 0.4776, 0.6604], ["O", 0.5475, 0.2257, 0.8602], ["O", 0.4799, 0.738, 0.51], ["Nb", 0.4154, 0.9448, 0.7675], ["O", 0.726, 0.9262, 0.9516], ["O", 0.165, 0.2499, 0.7607], ["O", 0.9418, 0.1262, 0.7511], ["O", 0.0993, 0.0488, 0.7039], ["O", 0.9269, 0.9071, 0.7943], ["O", 0.1392, 0.7128, 0.818], ["Tm", 0.568, 0.5827, 0.5443], ["O", 0.2631, 0.4607, 0.9519], ["Nb", 0.3219, 0.1487, 0.6474], ["Nb", 0.7395, 0.5055, 0.4529], ["O", 0.7375, 0.6769, 0.4352], ["O", 0.3769, 0.3734, 0.4139], ["O", 0.7437, 0.3293, 0.4382], ["Nb", 0.6656, 0.5297, 0.9207], ["O", 0.6235, 0.1255, 0.9788], ["O", 0.4229, 0.1193, 0.756], ["O", 0.5007, 0.3342, 0.732], ["O", 0.2882, 0.3538, 0.8805], ["O", 0.7166, 0.3419, 0.7963], ["Nb", 0.6714, 0.7752, 0.7192], ["Nb", 0.1139, 0.0001, 0.8625], ["O", 0.708, 0.5591, 0.9728], ["Nb", 0.2747, 0.5187, 0.6724], ["O", 0.9228, 0.6256, 0.8107], ["Tm", 0.2305, 0.2411, 0.9375], ["O", 0.3329, 0.699, 0.7816], ["O", 0.5651, 0.6387, 0.6039], ["Nb", 0.3109, 0.3862, 0.5791], ["O", 0.5088, 0.8433, 0.735], ["Nb", 0.0572, 0.0027, 0.7573], ["O", 0.7387, 0.7992, 0.7762], ["O", 0.1195, 0.4478, 0.6832], ["Nb", 0.5714, 0.844, 0.9098], ["O", 0.2956, 0.4717, 0.7353], ["O", 0.365, 0.2986, 0.8033], ["Nb", 0.8581, 0.2649, 0.7827], ["Tm", 0.9097, 0.2974, 0.8932], ["Tm", 0.9311, 0.5076, 0.6993], ["O", 0.2519, 0.6825, 0.6808], ["Nb", 0.9242, 0.7365, 0.7691], ["O", 0.5217, 0.7628, 0.9566], ["O", 0.9312, 0.3687, 0.7444], ["O", 0.9608, 0.2675, 0.8277], ["O", 0.5841, 0.9888, 0.7963], ["O", 0.0371, 0.0139, 0.4457], ["O", 0.1628, 0.4763, 0.809], ["O", 0.2732, 0.2455, 0.6909], ["O", 0.7139, 0.5229, 0.5046], ["O", 0.965, 0.4055, 0.5866], ["O", 0.6939, 0.6969, 0.9054], ["Nb", 0.042, 0.5956, 0.8559], ["O", 0.7286, 0.8905, 0.6906], ["O", 0.6246, 0.1259, 0.4153], ["O", 0.6646, 0.341, 0.6627], ["O", 0.1205, 0.6292, 0.985], ["O", 0.4273, 0.2287, 0.9506], ["O", 0.532, 0.0124, 0.9084], ["O", 0.1405, 0.1968, 0.6246], ["O", 0.9493, 0.6782, 0.8891], ["O", 0.8012, 0.5325, 0.6502], ["O", 0.4932, 0.5193, 0.913], ["O", 0.4487, 0.7844, 0.8795], ["O", 0.4882, 0.9439, 0.4429], ["O", 0.118, 0.6215, 0.4143], ["Nb", 0.0349, 0.2338, 0.5821], ["O", 0.2144, 0.8726, 0.8742], ["Tm", 0.1942, 0.8737, 0.6902], ["O", 0.4207, 0.4619, 0.5464], ["O", 0.5675, 0.5088, 0.4358], ["O", 0.9627, 0.8066, 0.9647], ["O", 0.6236, 0.3301, 0.945], ["O", 0.7128, 0.8925, 0.8645], ["Nb", 0.829, 0.3725, 0.6187], ["Nb", 0.5943, 0.2379, 0.6988], ["Nb", 0.3946, 0.844, 0.4776], ["O", 0.68, 0.4353, 0.5939], ["O", 0.0327, 0.8427, 0.7329], ["O", 0.3678, 0.8991, 0.8176], ["O", 0.0607, 0.6183, 0.7444], ["O", 0.9151, 0.3301, 0.6671], ["O", 0.0446, 0.4337, 0.8739], ["O", 0.2493, 0.4989, 0.6161], ["Nb", 0.3308, 0.2883, 0.7512], ["O", 0.2272, 0.2114, 0.4479], ["O", 0.6975, 0.1794, 0.7368], ["O", 0.7744, 0.1117, 0.812], ["O", 0.8328, 0.667, 0.7267], ["Tm", 0.8628, 0.8347, 0.9149], ["Tm", 0.5788, 0.2, 0.7984], ["Tm", 0.059, 0.2473, 0.7016], ["O", 0.1303, 0.0509, 0.8088], ["O", 0.3593, 0.8907, 0.9887], ["O", 0.8735, 0.2017, 0.6007], ["O", 0.1533, 0.1572, 0.8824]]}, "structure_after_r2scan": {"lattice_angstrom": [[10.88, 0.0, 0.0], [0.0, 10.88, 0.0], [0.0, 0.0, 33.946]], "sites_fractional": [["Si", 0.9754, 0.9737, 0.4038], ["Si", 0.2711, 0.2713, 0.4051], ["Si", 0.0066, 0.5283, 0.4007], ["Si", 0.2224, 0.719, 0.3993], ["Si", 0.5289, 0.0224, 0.4006], ["Si", 0.7184, 0.2398, 0.4006], ["Si", 0.4824, 0.4699, 0.3985], ["Si", 0.7769, 0.7633, 0.3976], ["Si", 0.1209, 0.3742, 0.3656], ["Si", 0.3732, 0.1251, 0.3639], ["Si", 0.1219, 0.8744, 0.3626], ["Si", 0.3741, 0.6201, 0.3618], ["Si", 0.6182, 0.369, 0.3563], ["Si", 0.8734, 0.127, 0.3654], ["Si", 0.6276, 0.8739, 0.3616], ["Si", 0.879, 0.6284, 0.3559], ["Si", 0.9991, 0.2494, 0.3231], ["Si", 0.2499, 0.9992, 0.3224], ["Si", 0.0044, 0.754, 0.3186], ["Si", 0.2459, 0.4959, 0.3217], ["Si", 0.4933, 0.243, 0.319], ["Si", 0.7521, 0.0023, 0.3217], ["Si", 0.4988, 0.7494, 0.3218], ["Si", 0.7486, 0.4988, 0.3198], ["Si", 0.125, 0.125, 0.2804], ["Si", 0.375, 0.375, 0.2804], ["Si", 0.125, 0.625, 0.2804], ["Si", 0.375, 0.875, 0.2804], ["Si", 0.625, 0.125, 0.2804], ["Si", 0.875, 0.375, 0.2804], ["Si", 0.625, 0.625, 0.2804], ["Si", 0.875, 0.875, 0.2804], ["Si", 0.0, 0.0, 0.2404], ["Si", 0.25, 0.25, 0.2404], ["Si", 0.0, 0.5, 0.2404], ["Si", 0.25, 0.75, 0.2404], ["Si", 0.5, 0.0, 0.2404], ["Si", 0.75, 0.25, 0.2404], ["Si", 0.5, 0.5, 0.2404], ["Si", 0.75, 0.75, 0.2404], ["Si", 0.125, 0.375, 0.2003], ["Si", 0.375, 0.125, 0.2003], ["Si", 0.125, 0.875, 0.2003], ["Si", 0.375, 0.625, 0.2003], ["Si", 0.625, 0.375, 0.2003], ["Si", 0.875, 0.125, 0.2003], ["Si", 0.625, 0.875, 0.2003], ["Si", 0.875, 0.625, 0.2003], ["Si", 0.0, 0.25, 0.1602], ["Si", 0.25, 0.0, 0.1602], ["Si", 0.0, 0.75, 0.1602], ["Si", 0.25, 0.5, 0.1602], ["Si", 0.5, 0.25, 0.1602], ["Si", 0.75, 0.0, 0.1602], ["Si", 0.5, 0.75, 0.1602], ["Si", 0.75, 0.5, 0.1602], ["Si", 0.125, 0.125, 0.1202], ["Si", 0.375, 0.375, 0.1202], ["Si", 0.125, 0.625, 0.1202], ["Si", 0.375, 0.875, 0.1202], ["Si", 0.625, 0.125, 0.1202], ["Si", 0.875, 0.375, 0.1202], ["Si", 0.625, 0.625, 0.1202], ["Si", 0.875, 0.875, 0.1202], ["Si", 0.9962, 0.0028, 0.0783], ["Si", 0.2527, 0.2505, 0.0789], ["Si", 0.0043, 0.4983, 0.0812], ["Si", 0.2515, 0.7499, 0.0801], ["Si", 0.4981, 0.0048, 0.0813], ["Si", 0.751, 0.2433, 0.0777], ["Si", 0.4983, 0.5008, 0.0785], ["Si", 0.749, 0.7524, 0.0799], ["Si", 0.1274, 0.3763, 0.0379], ["Si", 0.388, 0.1363, 0.0393], ["Si", 0.1303, 0.8814, 0.0416], ["Si", 0.3748, 0.627, 0.0367], ["Si", 0.6226, 0.3722, 0.0393], ["Si", 0.8746, 0.1206, 0.032], ["Si", 0.6213, 0.8816, 0.0408], ["Si", 0.8871, 0.6326, 0.0433], ["Si", 0.9792, 0.2827, 0.996], ["Si", 0.2665, 0.9998, 0.0032], ["Si", 0.0285, 0.7379, 0.0025], ["Si", 0.2257, 0.5258, 0.9972], ["Si", 0.5256, 0.2411, 0.9917], ["Si", 0.7181, 0.0099, 0.9941], ["Si", 0.4681, 0.7913, 0.002], ["Si", 0.7784, 0.4843, 0.0101], ["O", 0.8712, 0.8688, 0.4139], ["Tm", 0.1453, 0.0956, 0.4856], ["O", 0.7776, 0.1693, 0.905], ["O", 0.4961, 0.1417, 0.6719], ["O", 0.8721, 0.3875, 0.9877], ["O", 0.3886, 0.5861, 0.847], ["Nb", 0.2173, 0.5949, 0.7721], ["O", 0.0325, 0.2674, 0.9504], ["O", 0.9735, 0.9651, 0.8803], ["O", 0.2113, 0.0714, 0.9655], ["Nb", 0.6135, 0.1916, 0.9137], ["Nb", 0.7479, 0.9492, 0.8148], ["O", 0.2145, 0.6389, 0.8875], ["O", 0.2892, 0.7672, 0.4408], ["O", 0.6259, 0.652, 0.6838], ["Nb", 0.3364, 0.5112, 0.8985], ["Nb", 0.3244, 0.7474, 0.8431], ["O", 0.2844, 0.9609, 0.5001], ["Nb", 0.6212, 0.5291, 0.6423], ["O", 0.1852, 0.3353, 0.5555], ["Tm", 0.1722, 0.2985, 0.8328], ["O", 0.0548, 0.135, 0.5423], ["O", 0.794, 0.4518, 0.895], ["O", 0.3866, 0.2464, 0.6046], ["O", 0.2618, 0.9321, 0.7457], ["O", 0.2953, 0.9909, 0.6502], ["O", 0.916, 0.5024, 0.4385], ["O", 0.4559, 0.4794, 0.6621], ["O", 0.56, 0.2279, 0.8641], ["O", 0.473, 0.7514, 0.5094], ["Nb", 0.4223, 0.9478, 0.7679], ["O", 0.7332, 0.9297, 0.9531], ["O", 0.1719, 0.2585, 0.7635], ["O", 0.952, 0.1308, 0.7541], ["O", 0.106, 0.0514, 0.7059], ["O", 0.9333, 0.9093, 0.7957], ["O", 0.1521, 0.7154, 0.8191], ["Tm", 0.5607, 0.5981, 0.5378], ["O", 0.2703, 0.468, 0.9535], ["Nb", 0.3335, 0.1541, 0.6501], ["Nb", 0.7393, 0.5071, 0.4525], ["O", 0.7364, 0.6777, 0.435], ["O", 0.3767, 0.3758, 0.4147], ["O", 0.7443, 0.3312, 0.4382], ["Nb", 0.6744, 0.5317, 0.9222], ["O", 0.6282, 0.1289, 0.9802], ["O", 0.4278, 0.1231, 0.7571], ["O", 0.5125, 0.3379, 0.7385], ["O", 0.3002, 0.3567, 0.8826], ["O", 0.7222, 0.346, 0.7999], ["Nb", 0.6782, 0.7767, 0.7188], ["Nb", 0.126, 0.003, 0.8646], ["O", 0.7107, 0.5618, 0.9743], ["Nb", 0.2835, 0.5197, 0.6752], ["O", 0.932, 0.6345, 0.8122], ["Tm", 0.2372, 0.2419, 0.9391], ["O", 0.3451, 0.7047, 0.7827], ["O", 0.581, 0.6255, 0.6004], ["Nb", 0.3182, 0.3909, 0.5812], ["O", 0.519, 0.8486, 0.7353], ["Nb", 0.0625, 0.0046, 0.7595], ["O", 0.7451, 0.8063, 0.7759], ["O", 0.128, 0.4501, 0.6864], ["Nb", 0.58, 0.8517, 0.9123], ["O", 0.306, 0.475, 0.7379], ["O", 0.372, 0.2973, 0.8063], ["Nb", 0.8626, 0.2696, 0.7856], ["Tm", 0.9202, 0.3023, 0.8966], ["Tm", 0.9372, 0.5091, 0.7014], ["O", 0.2601, 0.6824, 0.6845], ["Nb", 0.9275, 0.7401, 0.77], ["O", 0.5255, 0.768, 0.9576], ["O", 0.9367, 0.3725, 0.7474], ["O", 0.9669, 0.273, 0.83], ["O", 0.5891, 0.995, 0.7976], ["O", 0.0329, 0.0169, 0.4452], ["O", 0.1708, 0.483, 0.8094], ["O", 0.2832, 0.2501, 0.694], ["O", 0.7122, 0.5262, 0.5051], ["O", 0.9694, 0.4013, 0.5889], ["O", 0.704, 0.7029, 0.9085], ["Nb", 0.0556, 0.5999, 0.8572], ["O", 0.7437, 0.8907, 0.6914], ["O", 0.6246, 0.1293, 0.4155], ["O", 0.678, 0.349, 0.6719], ["O", 0.1239, 0.6306, 0.9862], ["O", 0.4321, 0.2351, 0.9535], ["O", 0.5404, 0.0167, 0.913], ["O", 0.1516, 0.2004, 0.6284], ["O", 0.9612, 0.6794, 0.8904], ["O", 0.8112, 0.5311, 0.6497], ["O", 0.5004, 0.5297, 0.9127], ["O", 0.4608, 0.7907, 0.8791], ["O", 0.4845, 0.9525, 0.4421], ["O", 0.1168, 0.6233, 0.4149], ["Nb", 0.0446, 0.2333, 0.5852], ["O", 0.2275, 0.8763, 0.8763], ["Tm", 0.1966, 0.8774, 0.6907], ["O", 0.4207, 0.4685, 0.547], ["O", 0.5661, 0.5096, 0.4365], ["O", 0.9671, 0.8061, 0.966], ["O", 0.6291, 0.3398, 0.9435], ["O", 0.7201, 0.8965, 0.8655], ["Nb", 0.8369, 0.3633, 0.6223], ["Nb", 0.6033, 0.241, 0.7046], ["Nb", 0.388, 0.8549, 0.4755], ["O", 0.682, 0.4065, 0.6007], ["O", 0.0342, 0.8471, 0.7335], ["O", 0.3748, 0.9068, 0.8179], ["O", 0.0664, 0.6244, 0.7456], ["O", 0.9234, 0.3298, 0.6709], ["O", 0.0602, 0.4369, 0.875], ["O", 0.2552, 0.5011, 0.6191], ["Nb", 0.3374, 0.2934, 0.7541], ["O", 0.2249, 0.2158, 0.4465], ["O", 0.7087, 0.1803, 0.7415], ["O", 0.783, 0.115, 0.8148], ["O", 0.8345, 0.6646, 0.7285], ["Tm", 0.8694, 0.836, 0.9162], ["Tm", 0.5807, 0.2059, 0.8027], ["Tm", 0.0694, 0.2489, 0.7041], ["O", 0.1387, 0.0485, 0.8101], ["O", 0.3615, 0.8894, 0.9899], ["O", 0.8866, 0.1951, 0.6064], ["O", 0.1587, 0.1634, 0.8837]]}, "definitions": "The barrier for holes is the channel's valence edge less the insulator's, and that for electrons is the insulator's conduction edge less the channel's. By our own rule, the glass's valence edge passes over one filled level for every 20 anions, which in oxides usually puts it 0.2 to 0.7 eV under the highest, and with nitrogen can put it further. Its conduction edge passes over up to as many empty levels that are spread over fewer than ten atoms.", "notes_on_the_results": {"why_null": "Most of this design's stacks have no gap, so charge can cross their interfaces and pin the line-up. The mean barriers are left null, as are those of each stack with no gap."}, "run_times": ["r²SCAN and HSE06 on the channel's crystal in our DFT code (8 atoms): 26 s on 16 vCPUs (Intel Xeon).", "melt, quench and vibrations of the glass with PET-MAD, 6 runs (96 atoms): 932 to 2,801 s each on 4 vCPUs (AMD EPYC, Intel Xeon).", "r²SCAN relaxation of the glass in our DFT code, 6 runs (96 atoms): 214 to 690 s each on 16 vCPUs (AMD EPYC, Intel Xeon).", "levels of the glass in our DFT code, once with HSE06 and twice with dielectric-dependent PBE0, 6 runs (96 atoms): 228 to 681 s each on 16 vCPUs (AMD EPYC).", "melt and quench of the insulator on the channel with PET-MAD, 10 runs (213 atoms): 555 to 1,135 s each on 16 vCPUs (AMD EPYC, Intel Xeon).", "r²SCAN relaxation of the stack in our DFT code, 10 runs (213 atoms): 129 to 324 s each on 16 vCPUs (AMD EPYC, Intel Xeon)."]}